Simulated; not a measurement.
{"formula": "Mg2HfZrN4", "space_group": "P2/m", "property": "refractive index and optical absorption", "method": {"name": "r²SCAN by independent particles, moved to HSE06's gap, without excitons, local fields, phonons or spin–orbit coupling", "program": "dft", "known_error": "In our tests on 54 crystals with direct gaps over 1.2 eV, it missed the refractive index measured below the gap by 3% on average, while Abbe numbers were about a quarter too high, and absorption near the edge was often only half the measured."}, "notes": ["The onsets share the error of HSE06's gap. In our tests on 150 semiconductors to which it gave 1 to 4 eV, HSE06 missed the measured gap by 0.3 eV on average, and was up to about 1 eV too narrow in ionic ones.", "The remaining notes are on the crystal's structure and ground state.", "The gap in r²SCAN is typically 20 to 30% too narrow, by our tests."], "structure": {"cell": {"a": 5.445, "b": 3.197, "c": 5.538, "beta": 109.82}, "sites": [["Mg", "1a", 0, 0, 0], ["Mg", "1f", 0, 0.5, 0.5], ["Hf", "1e", 0.5, 0.5, 0], ["Zr", "1g", 0.5, 0, 0.5], ["N", "2m", 0.2625, 0, 0.7561], ["N", "2n", 0.2623, 0.5, 0.2521]], "relaxed_in": "r²SCAN", "starting_structure": "a calculated one from the Alexandria database"}, "values": {"refractive_index_at_long_wavelengths": 2.65, "electronic_permittivity": 7.0, "refractive_index_at_589_nm": 2.83, "refractive_index_at_589_nm_by_polarisation": {"perpendicular to the bc plane": 2.66, "along b": 2.91, "along c": 2.91}, "birefringence_at_long_wavelengths": 0.21, "birefringence_at_589_nm": 0.249, "abbe_number": null, "onset_of_direct_absorption_at_1_per_μm_eV": 3.18, "onset_above_band_gap_eV": 1.09, "onset_of_direct_absorption_at_10_per_μm_eV": 3.27, "direct_absorption_at_589_nm_per_μm": 0, "efficiency_of_an_ideal_solar_cell_0.5_μm_thick_by_direct_absorption_percent": 2.4}, "ground_state": {"method": "r²SCAN", "program": "dft", "energy_above_hull_meV_per_atom": 13, "magnetic_order": "none"}, "notes_on_the_results": {"notes": ["Every transition is moved up by 0.60 eV, which makes the least direct gap 2.10 eV, as in HSE06. That is also its band gap.", "The transition across r²SCAN's least direct gap, at Γ, is weak: its Kane energy 2|p|²/m is 0.01 eV, as a mean over polarisations. That is summed over the 2 transitions within about 0.03 eV of the lowest. The first transition at that point whose mean Kane energy is 1 eV or more lies 1.12 eV higher.", "Direct absorption that is under 1 per μm, but can still matter in a thick piece, begins at the least direct gap of 2.10 eV.", "The polarisations' onsets lie close together: their spread, from where one reaches 1 per μm to where all do, is 0.03 eV.", "Up to 9 eV, the mean ε₂, smoothed, has peaks of 12 at 4.6 eV and 7.7 at 7.9 eV.", "The mean index rises by 0.1733 from 656 to 486 nm, for an Abbe number of 10.6, which doesn't count, since the crystal absorbs at or near those wavelengths.", "Sunlight (AM1.5G) offers 12.6 mA/cm² above the band gap of 2.10 eV, of which a film 500 nm thick on a mirror, with no reflection at its front, absorbs 1.5. With only the radiative loss of a perfect absorber with that gap, a film's efficiency would be 2.4%.", "Spin–orbit coupling, which is left out, narrows the band gap by 0.05 eV, but hardly changes the least direct one."]}, "run_times": {"this_property": ["HSE06 single point with band energies (8 atoms, 150 k-points, bands at 5 k-points): 19 s on 16 vCPUs (AMD EPYC).", "r²SCAN single point with independent-particle optics, 2 runs (8 atoms, 200 k-points): 12 s (1 k-point for the optics, 21 empty bands) and 6.7 min (32 empty bands) on 4 vCPUs (AMD EPYC).", "Together these used 32 vCPU-minutes."]}}